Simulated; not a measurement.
{"formula": "Cu2SnS3", "space_group": "Cc", "property": "the optical frequencies, with the atoms that move in each", "method": {"name": "lattice dynamics at Γ, starting from the crystal as relaxed in rVV10", "program": "VASP 6.6.1", "run_in": "rVV10", "as_run": ["VASP calculated the vibrations at Γ from displacements in rVV10, for the relaxed crystal."], "in_general": "The harmonic frequencies at the zone centre of the primitive cell are calculated in the ground state's own method and magnetic order, for a metal or an insulator. They leave out the longitudinal shift, anharmonicity and the rest of the zone, so they can't show that a crystal is stable. Against 15 or more crystals' measurements, r²SCAN's and HSE06's highest frequency was typically 2 or 3% off, more if soft. Our DFT code gives the force constants, or VASP the forces on displaced atoms, from which our own scripts take them. The scripts impose the crystal's symmetry and the acoustic sum rule, and find the modes."}, "notes": ["VASP calculated the vibrations at Γ from displacements in rVV10, for the relaxed crystal."], "values": {"lowest_optical_vibration_at_Γ_in_cm⁻¹": 54, "highest_vibration_at_Γ_without_the_longitudinal_shift_in_cm⁻¹": 321}, "structure": {"cell": {"a": 6.744, "b": 11.68, "c": 6.775, "beta": 109.69}, "sites": [["Cu", "4a", 0, 0.0811, 0], ["Cu", "4a", 0.0115, 0.2464, 0.4991], ["Sn", "4a", 0.0199, 0.4073, 0.0154], ["S", "4a", 0.3696, 0.0925, 0.1139], ["S", "4a", 0.3759, 0.2621, 0.6362], ["S", "4a", 0.4085, 0.4156, 0.1363]], "relaxed_in": "rVV10", "starting_structure": "a measured one from the Crystallography Open Database"}, "notes_on_the_results": {"notes": ["Optical vibrations at Γ in cm⁻¹, each with the element that has the largest share of its kinetic energy: 54 (49% Cu), 55 (51% Cu), 61 (77% Cu), 68 (63% Cu), 72 (50% Cu), 75 (61% Cu), 82 (63% Cu), 84 (67% Cu), 88 (53% Cu), 89 (53% Cu), 123 (73% Cu), 126 (50% Cu), 137 (82% Cu), 138 (89% Cu), 140 (78% Cu), 212 (79% S), 214 (80% S), 219 (74% S), 231 (78% S), 234 (81% S), 242 (95% S), 252 (84% S), 255 (93% S), 261 (88% S), 262 (88% S), 265 (90% S), 268 (91% S), 272 (88% S), 287 (97% S), 297 (86% S), 303 (88% S), 316 (81% S), 321 (82% S).", "Each element's frequency in cm⁻¹, if one of its atoms moved in every primitive cell, all in step, with the other atoms held, as a root mean square over sites and directions: Cu 120, Sn 148 and S 246. The root mean square of all the frequencies at Γ, with the three acoustic ones as zero, is 197 cm⁻¹."]}, "run_times": {"this_calculation": ["VASP, rVV10 forces in one displaced cell for Γ phonons, 36 runs (12 atoms, 360 k-points): 6.9 to 15 min each on 16 vCPUs, summing to 5.6 h."]}}